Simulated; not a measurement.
{"material": "amorphous La₇₂Al₁₅Hf₁₃ oxynitride with 41% N", "family": "amorphous high-κ oxides", "design": {"base": "La", "second": "Hf", "second_percent": 13, "third": "Al", "third_percent": 15, "fourth": null, "fourth_percent": 0, "nitrogen": 41}, "nominal_atomic_percent": {"Al": 6.53, "Hf": 5.66, "La": 31.32, "N": 23.16, "O": 33.33}, "method": "One cell of this glass, which learned potentials quenched from the melt and DFT then relaxed. One cell's values scatter about the glass's. Springs kept the hot anions from pairing. So fast a quench leaves more disorder than a real glass has, and the composition may really crystallise or unmix. VASP then calculated the cells in r²SCAN+rVV10 at one k-point, without spin. A cell counts as relaxed if no force is over 0.15 eV/Å. A learned potential proposes how the ions follow a strain or a field, and directions in which it slides are pinned. That can leave one cell's modulus a fifth too high. The moduli are Voigt's averages, an upper bound. Neighbours are counted within 1.32 times the cation's usual distance to its three nearest anions, and their means are over the cations. The mean bond length averages each kind of bond's median. The formation energy is from the elements' crystals and molecules, whose runs had their own cutoff and k-meshes, with no correction. The electrons' responses are plain r²SCAN's. The spectrum is of independent electrons on a finer mesh, with the empty bands raised by HSE06's shift. Tauc's line is fitted where α is 30,000 to 200,000 per cm, and no gap is given where it ends well below the cells' lowest transitions. The index is at 633 nm, from ε∞ in a finite field, with that spectrum's dispersion.", "check_against_measurements": {"summary": "Against measurements on dense films and bulk glasses of oxides and oxynitrides, this method's mean error, and its root-mean-square error in a change, were: density 1% low and 5% (45 cases); Young's modulus 18% low and 21% (29 cases); index 1% high and 3% (34 cases); dielectric constant κ 3% low and 37% (76 cases); Tauc gap 13% low and 23% (31 cases, and 1 with no value). Over amorphous materials of all sorts, they were 1% high and 2% for 50 bond lengths, and 1% high and 13% for 53 coordination numbers. No formation energy or thermal conductivity was compared.", "properties": {"density": {"bar": "met", "least_change_taken_as_resolved": "12%"}, "Young's modulus": {"bar": "missed, with an error in a change of 21% (23% among films), against a bar of 11% and 64% for predicting no change", "least_change_taken_as_resolved": "26%"}, "refractive index": {"bar": "missed, with an error in a change of 4.1% among films, against a bar of 3.5% and 19% for predicting no change", "least_change_taken_as_resolved": "7%"}, "dielectric constant κ": {"bar": "missed, with an error in a change of 37% (45% among films), against a bar of 15% and 90% for predicting no change", "least_change_taken_as_resolved": "57%"}, "Tauc gap": {"bar": "missed, with an error in a change of 23%, against a bar of 9% and 39% for predicting no change", "least_change_taken_as_resolved": "26%"}, "mean bond length": {"bar": "missed, with an error in a change of 2.7% among films, against a bar of 2% and 22% for predicting no change", "least_change_taken_as_resolved": "4%"}, "mean coordination number": {"bar": "missed, with an error in a change of 13% (15% among films), against a bar of 10% and 69% for predicting no change", "least_change_taken_as_resolved": "17%"}}}, "known_limit": "In the comparison with measurements, five of nine films with much La or Zr had a calculated κ of 1.6 to 1.8 times the measured one, though two of LaLuO₃ had a third too little. So a rise in κ that comes from adding either may not be real.", "atoms_in_the_cell": {"Al": 6, "Hf": 6, "La": 31, "N": 23, "O": 33}, "density_g_per_cm3": 6.389, "youngs_modulus_gpa": 94.19, "mean_coordination": 5.581, "mean_bond_length_angstrom": 2.385, "formation_energy_ev_per_atom": -2.715, "bulk_modulus_gpa": 82.263, "shear_modulus_gpa": 35.973, "failures": [], "structure_from_the_learned_potential": {"cubic_cell_side_angstrom": 11.857, "positions_angstrom": {"Al": [[7.82, 7.684, 4.534], [5.015, 2.301, 5.416], [2.509, 8.857, 9.912], [8.62, 10.187, 4.933], [7.624, 4.428, 4.641], [11.057, 9.732, 3.604]], "Hf": [[7.293, 5.85, 1.771], [4.314, 9.262, 1.106], [3.253, 6.42, 0.791], [4.918, 11.731, 8.51], [1.2, 6.544, 3.08], [10.978, 3.098, 3.939]], "La": [[10.867, 0.016, 6.649], [10.74, 0.377, 1.619], [6.145, 7.284, 10.674], [9.386, 6.036, 9.435], [7.5, 1.623, 7.384], [2.055, 9.551, 4.312], [4.73, 3.762, 2.338], [2.303, 1.746, 7.318], [1.187, 3.513, 1.14], [10.575, 3.749, 7.176], [2.049, 0.003, 10.704], [4.602, 7.035, 3.945], [10.375, 6.369, 4.727], [1.151, 9.157, 1.007], [5.22, 10.991, 5.102], [4.242, 8.223, 7.504], [7.883, 9.376, 7.694], [4.868, 0.588, 1.462], [2.229, 1.44, 3.925], [7.246, 3.621, 10.872], [0.133, 8.251, 7.145], [10.931, 1.898, 9.972], [10.587, 9.725, 10.277], [6.266, 5.148, 7.408], [3.932, 3.462, 10.12], [2.359, 4.992, 6.166], [7.674, 1.546, 3.51], [7.681, 9.654, 2.054], [7.586, 11.224, 11.035], [10.309, 7.118, 1.014], [1.176, 5.765, 9.848]], "N": [[3.301, 3.023, 5.351], [0.024, 2.295, 5.631], [3.5, 7.935, 11.289], [5.331, 6.375, 1.445], [8.336, 11.498, 6.144], [11.832, 4.906, 3.294], [5.213, 1.351, 3.706], [1.046, 9.75, 10.617], [9.464, 4.164, 4.996], [6.614, 3.259, 5.691], [4.993, 1.006, 6.82], [6.579, 0.591, 9.414], [7.12, 4.128, 2.855], [9.48, 10.664, 3.414], [2.099, 3.975, 8.321], [8.384, 7.239, 2.84], [2.032, 7.685, 8.498], [2.966, 8.111, 2.402], [3.168, 10.83, 0.753], [8.132, 5.833, 11.722], [2.716, 4.754, 11.58], [11.542, 8.021, 3.019], [5.77, 4.901, 9.782]], "O": [[10.971, 4.365, 9.726], [5.459, 2.778, 0.238], [7.033, 9.274, 4.49], [3.014, 2.266, 1.815], [0.351, 1.97, 2.676], [3.512, 1.178, 9.34], [10.812, 6.221, 7.189], [0.497, 1.611, 11.744], [8.166, 9.15, 9.905], [10.412, 9.801, 7.948], [8.282, 4.118, 8.447], [9.816, 0.162, 11.102], [1.397, 7.09, 5.103], [4.069, 8.84, 5.269], [3.586, 10.144, 9.198], [6.478, 7.407, 8.256], [1.032, 6.572, 0.966], [6.155, 9.389, 0.119], [7.234, 6.173, 5.213], [9.115, 8.45, 5.545], [10.938, 7.257, 10.508], [9.875, 9.308, 0.681], [0.526, 0.67, 8.634], [9.812, 1.662, 7.91], [2.792, 11.472, 5.228], [7.321, 0.204, 1.476], [9.668, 2.109, 2.682], [5.669, 10.136, 7.377], [3.004, 5.411, 2.878], [11.767, 9.888, 5.301], [5.29, 10.191, 2.637], [4.361, 6.155, 6.212], [0.435, 10.73, 2.684]]}}, "structure_relaxed_by_dft": {"cubic_cell_side_angstrom": 11.842, "positions_angstrom": {"Al": [[7.81, 7.68, 4.527], [5.0, 2.296, 5.407], [2.511, 8.865, 9.909], [8.611, 10.181, 4.924], [7.611, 4.427, 4.643], [11.027, 9.71, 3.592]], "Hf": [[7.298, 5.841, 1.774], [4.305, 9.25, 1.121], [3.278, 6.398, 0.783], [4.916, 11.713, 8.491], [1.204, 6.531, 3.077], [10.952, 3.093, 3.932]], "La": [[10.859, 0.014, 6.635], [10.707, 0.376, 1.603], [6.165, 7.29, 10.664], [9.38, 6.04, 9.398], [7.508, 1.65, 7.355], [2.04, 9.536, 4.307], [4.722, 3.743, 2.377], [2.303, 1.749, 7.307], [1.176, 3.543, 1.151], [10.583, 3.739, 7.169], [2.05, 0.023, 10.694], [4.61, 7.026, 3.958], [10.356, 6.367, 4.727], [1.135, 9.132, 0.993], [5.209, 10.977, 5.096], [4.234, 8.197, 7.498], [7.865, 9.369, 7.683], [4.876, 0.574, 1.474], [2.22, 1.442, 3.898], [7.257, 3.624, 10.853], [0.139, 8.239, 7.143], [10.92, 1.9, 9.946], [10.572, 9.729, 10.259], [6.234, 5.13, 7.41], [3.939, 3.419, 10.165], [2.327, 4.976, 6.131], [7.666, 1.548, 3.523], [7.691, 9.631, 2.044], [7.553, 11.223, 11.028], [10.319, 7.084, 0.996], [1.187, 5.758, 9.822]], "N": [[3.302, 3.043, 5.311], [0.023, 2.289, 5.63], [3.484, 7.926, 11.276], [5.347, 6.372, 1.437], [8.294, 11.507, 6.114], [11.813, 4.89, 3.318], [5.199, 1.355, 3.704], [1.045, 9.77, 10.611], [9.446, 4.149, 5.018], [6.579, 3.271, 5.67], [4.984, 1.019, 6.816], [6.598, 0.571, 9.366], [7.114, 4.128, 2.855], [9.463, 10.659, 3.408], [2.096, 3.969, 8.295], [8.384, 7.239, 2.832], [2.028, 7.705, 8.487], [2.953, 8.081, 2.407], [3.163, 10.82, 0.77], [8.132, 5.846, 11.708], [2.708, 4.741, 11.556], [11.528, 7.995, 3.033], [5.762, 4.873, 9.781]], "O": [[10.945, 4.369, 9.769], [5.488, 2.753, 0.235], [7.026, 9.264, 4.482], [3.016, 2.262, 1.776], [0.342, 1.972, 2.67], [3.51, 1.167, 9.32], [10.824, 6.207, 7.2], [0.489, 1.627, 11.724], [8.146, 9.152, 9.901], [10.368, 9.783, 7.933], [8.269, 4.094, 8.425], [9.793, 0.174, 11.099], [1.377, 7.081, 5.102], [4.053, 8.819, 5.261], [3.594, 10.141, 9.199], [6.498, 7.375, 8.24], [1.026, 6.524, 0.972], [6.138, 9.388, 0.127], [7.212, 6.172, 5.195], [9.099, 8.44, 5.548], [10.926, 7.278, 10.463], [9.932, 9.291, 0.699], [0.517, 0.652, 8.62], [9.797, 1.642, 7.891], [2.786, 11.467, 5.2], [7.33, 0.189, 1.488], [9.641, 2.109, 2.663], [5.646, 10.111, 7.363], [2.992, 5.389, 2.859], [11.731, 9.875, 5.292], [5.283, 10.167, 2.65], [4.343, 6.143, 6.2], [0.415, 10.703, 2.667]]}}, "run_times": ["melt and quench on the learned potential PET-MAD-S 1.6 (with VASP's single points, to correct its pressure), 6 runs (99 to 101 atoms): 3,905 to 7,721 s each on 4 vCPUs (AMD EPYC, Intel Xeon).", "r²SCAN+rVV10 relaxation in VASP, 6 runs (99 to 101 atoms): 822 to 2,454 s each on 16 vCPUs (AMD EPYC, Intel Xeon).", "r²SCAN response to a field in VASP, 4 runs (99 to 101 atoms): 2,985 to 4,567 s each on 16 vCPUs (AMD EPYC).", "r²SCAN+rVV10 force constants in VASP, 4 runs (99 to 101 atoms): 1,117 to 1,719 s each on 16 vCPUs (AMD EPYC, Intel Xeon).", "r²SCAN+rVV10 elastic constants in VASP, 6 runs (99 to 101 atoms): 1,943 to 7,980 s each on 16 vCPUs (AMD EPYC, Intel Xeon).", "HSE06 levels in VASP, 4 runs (99 to 101 atoms): 352 to 664 s each on 16 vCPUs (AMD EPYC).", "r²SCAN optical spectrum in VASP, 4 runs (99 to 101 atoms): 1,613 to 1,920 s each on 16 vCPUs (AMD EPYC, Intel Xeon).", "r²SCAN response to a field in VASP (again, by damped steps, as the Born charges had missed their sum rule) (101 atoms): 4,726 s on 16 vCPUs (AMD EPYC)."]}